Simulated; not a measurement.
{"formula": "CuGaAl6", "space_group": "P4/mmm", "property": "plasma frequency and Fermi velocity", "method": {"name": "r²SCAN", "program": "The DFT code and BoltzTraP2 26.3.1", "known_error": "In our tests on 28 metals, its plasma frequencies missed the measured ones by 13% in the median and were mostly too high, most of all in the magnets Fe and FeSn, at 1.7 and 2.6 times the measured."}, "notes": ["BoltzTraP2 interpolated the bands from 1014 irreducible k-points. The sums over the Fermi surface are at 300 K, without spin–orbit coupling. The plasma frequency is Drude's, unscreened. All electrons are taken to have one mean free path λ, which isn't calculated. Correlations that make electrons heavier are left out."], "structure": {"cell": {"a": 3.953, "c": 7.862}, "sites": [["Cu", "1a", 0, 0, 0], ["Ga", "1b", 0, 0, 0.5], ["Al", "1c", 0.5, 0.5, 0], ["Al", "1d", 0.5, 0.5, 0.5], ["Al", "4i", 0, 0.5, 0.2384]], "relaxed_in": "r²SCAN", "starting_structure": "a calculated one from the Alexandria database"}, "values": {"plasma_frequency_eV": 10.07, "rms_fermi_velocity_1e5_m_per_s": 12.7, "resistivity_times_mean_free_path_1e-16_ohm_m2": 6.53, "lowest_plasma_frequency_eV": 9.73, "highest_plasma_frequency_eV": 10.24, "resistivity_times_mean_free_path_along_best_axis_1e-16_ohm_m2": 6.35, "resistivity_times_mean_free_path_along_worst_axis_1e-16_ohm_m2": 6.92}, "ground_state": {"method": "r²SCAN", "program": "dft", "energy_above_hull_meV_per_atom": 86, "magnetic_order": "none"}, "notes_on_the_results": {"notes": ["The plasma frequency is 10.24 eV in the ab plane and 9.73 along c, with a root mean square of 10.07. On their own k-mesh, these sums have 0.37 states per eV and atom at the Fermi level.", "The resistivity times λ is 6.35 × 10⁻¹⁶ Ω m² in the ab plane and 6.92 along c, with a harmonic mean of 6.53."]}, "run_times": {"this_property": ["r²SCAN single point with band energies, 2 runs (8 atoms, 384 k-points): 7 s (bands at 72 k-points) and 8 s (bands at 168 k-points) on 4 vCPUs (AMD EPYC).", "r²SCAN single point with band energies, 5 runs (8 atoms, 384 k-points): from 6 s (bands at 405 k-points) to 9 s (bands at 1,014 k-points) on 16 vCPUs (AMD EPYC), summing to 36 s.", "BoltzTraP2, band interpolation and Boltzmann transport, 4 runs (8 atoms): from 16 s (9 bands, 72 irreducible k-points) to 22 s (8 bands, 405 irreducible k-points) on 4 vCPUs (AMD EPYC), summing to 77 s.", "Together these used 16 vCPU-minutes."]}}